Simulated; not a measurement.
{"formula": "Tl3RuBr7", "space_group": "P1", "property": "band gap", "method": {"name": "HSE06, without phonons or spin–orbit coupling", "program": "dft", "known_error": "In our one test on a magnet of a 4d or 5d metal HSE06's gap was about 2 eV wider than the measured one, and in 44 magnetic insulators of 3d metals it missed by 0.7 eV on average."}, "notes": ["Whether the gap is direct is judged in the zone of the magnetic cell, which is twice as large as the crystal's primitive cell and folds its bands.", "Spin–orbit coupling, which is left out, may change this gap.", "The remaining notes are on the crystal's structure and ground state.", "The magnetic orders were compared without spin–orbit coupling, which is strong on Ru, and can change which is lowest.", "r²SCAN+rVV10 can choose the wrong magnetic order, or give one to a crystal that really has none."], "caution": "The crystal's structure or ground state is in some doubt; see the notes after the results.", "structure": {"cell": {"a": 6.113, "b": 7.085, "c": 8.24, "alpha": 78.08, "beta": 72.61, "gamma": 78.26}, "sites": [["Tl", "1a", 0, 0, 0], ["Tl", "1a", 0.0681, 0.8644, 0.552], ["Tl", "1a", 0.5278, 0.4087, 0.7702], ["Ru", "1a", 0.0347, 0.437, 0.2748], ["Br", "1a", 0.1002, 0.3541, 0.573], ["Br", "1a", 0.3228, 0.1478, 0.181], ["Br", "1a", 0.3391, 0.6377, 0.1753], ["Br", "1a", 0.5446, 0.9459, 0.7792], ["Br", "1a", 0.73, 0.2355, 0.3722], ["Br", "1a", 0.7447, 0.7257, 0.3707], ["Br", "1a", 0.9662, 0.5172, 0.9783]], "relaxed_in": "r²SCAN+rVV10", "starting_structure": "a calculated one from the Alexandria database"}, "values": {"band_gap_eV": 1.21, "gap_type": "indirect", "least_direct_gap_eV": 1.44, "band_gap_with_spin_orbit_eV": null}, "ground_state": {"method": "r²SCAN+rVV10", "program": "dft", "energy_above_hull_meV_per_atom": 48, "band_gap_eV": 0.18, "band_gap_with_spin_orbit_eV": 0.16, "magnetic_order": "antiferromagnetic"}, "notes_on_the_results": {"notes": ["HSE06 with spin–orbit coupling isn't set up here for magnets. The change that the coupling makes in r²SCAN+rVV10 would leave a gap of 1.19 eV, but what it does to this partly filled shell there needn't hold in HSE06.", "The remaining notes are on the crystal's structure and ground state.", "The crystal's relaxation began in space group Cm with 11 atoms in the primitive cell, and didn't keep that symmetry."]}, "run_times": {"this_property": ["HSE06 single point with band energies (22 atoms, 12 k-points, bands at 10 k-points, spin-polarised): 2.3 min on 32 vCPUs (Intel Xeon)."]}}